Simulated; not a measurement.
{"title": "Y in place of Ga, by its depth in GaN(000-1)-2×2 with Ga adatoms", "sort": "surface segregation", "process": "epitaxy on GaN from the vapour, or its doping, pretreatment or contamination", "equation": "Y (deep) + Ga (shallow) → Y (shallow) + Ga (deep)", "surface": "GaN(000-1)-2×2 with Ga adatoms: the face that ends in N, with one adatom over a hollow and one rest atom in each 2×2 unit. It is clean.", "series": [{"series": "surface segregation, as the dopant changes (its sublattice: cation sites; crystal: GaN; face: (000-1)-2×2 with metal adatoms; cover: none)", "what_changes": "the dopant", "here": "Y"}, {"series": "surface segregation, as the face changes (dopant: Y; its sublattice: cation sites; crystal: GaN; cover: none)", "what_changes": "the face", "here": "(000-1)-2×2 with metal adatoms"}, {"series": "surface segregation, as the crystal changes (dopant: Y; its sublattice: cation sites; face: (000-1)-2×2 with metal adatoms; cover: none)", "what_changes": "the crystal", "here": "GaN"}], "method": {"slab": "The slab has 10 atomic layers, and was built at the bulk's r²SCAN+rVV10 lattice constants. Its lowest two layers are held, as is the underside's ending of H on three dangling bonds in four and NH₃ on the fourth. The top's reconstruction and cover were chosen, and weren't tested against others. The dopant was relaxed from the lattice's sites. No other form, such as an interstitial, was searched for. For this record DFT relaxed all but the 45 held atoms of the slab's 144 (Ga₆₂YN₆₃H₁₈), in a periodic cell of 11.01 by 11.01 Å at 120° (1.05 nm²) that is 27.5 Å high.", "dft": "Plane-wave PAW DFT in our DFT code, with a cutoff of 510 eV (around which the plane waves fade out), a 2×2 mesh of k-points shifted from Γ by 0.5 and 0.5 of a step, Gaussian smearing of 0.02 eV and a dipole correction. Structures were converged on r²SCAN+rVV10's own forces, to 0.03 eV/Å unless a doubt says otherwise, by our optimiser, in which a learned potential only chooses the next point. Each energy is then a single point with a search for lower electronic states, magnetic ones included. The values in HSE06-D3(BJ), rev-vdW-DF2, RPBE and ωB97M-V are such single points on r²SCAN+rVV10's structures, and not those methods' own minima or saddles. RPBE has no dispersion term, so can put a state that dispersion binds, as it does a large adsorbed molecule, far too high.", "search": "Each slab was relaxed by DFT from the built lattice, with no search for rebuilt forms, so a lower form may exist."}, "known_errors": ["This sort of step missed our check against measurements. Against 6 measured segregation enthalpies on Si(001) and Ge(001), r²SCAN+rVV10 was off by 0.29 eV on average (53% of their mean size), and too low in 4. On the same structures the error was 0.30 eV (53%) in HSE06-D3(BJ), 0.26 eV (47%) in rev-vdW-DF2, 0.28 eV (51%) in RPBE. Of 9 differences over 0.3 eV between those cases, r²SCAN+rVV10 had the right sign in 8, and was off by 0.39 eV (72%) on average. The references are all one laboratory's, from growth that may not have reached equilibrium, and no compound was checked.", "On our structures, mostly of non-metals, VASP's single points repeated 133 of r²SCAN+rVV10's barriers to 0.008 eV on average (1% of their mean size), and 159 reaction energies to 0.012 eV (1%). A finer k-mesh moved such values by under 0.01 eV on average (under 1%), and by 0.17 eV at most.", "Segregation energies can depend more on the k-mesh than that average, where the dopant gives a carrier. A dopant can also give its carrier to the surface's own states, and its energy then needn't have levelled off by the deep reference's layer.", "Energies are electronic ones, extrapolated to no smearing, with no zero-point, thermal or entropy terms and no spin–orbit coupling. They hold for this slab and coverage, and the slab's size wasn't varied for this case."], "values": [{"quantity": "segregation energy to an adatom's place", "definition": "The neutral slab's energy with the Y atom there, less that with it in the sixth atomic layer, so it's negative where the shallower site is favoured. There is one Y atom to 105 Å² of the face, so neither state is the dilute bulk's. Where a layer has several such sites, the lowest counts.", "eV": {"r²SCAN+rVV10": -2.75, "HSE06-D3(BJ)": -2.64, "rev-vdW-DF2": -2.6, "RPBE": -2.71}, "agreement": "The slab's 3 methods with dispersion agree on the sign, and span 0.15 eV, or 5% of r²SCAN+rVV10's value. RPBE, without dispersion, has the same sign as r²SCAN+rVV10."}, {"quantity": "segregation energy to the second atomic layer", "definition": "As for the value before, at this site.", "eV": {"r²SCAN+rVV10": -2.31, "HSE06-D3(BJ)": -2.31, "rev-vdW-DF2": -2.11, "RPBE": -2.13, "ωB97M-V": -2.54}, "agreement": "The slab's 4 methods with dispersion agree on the sign, and span 0.43 eV, or 19% of r²SCAN+rVV10's value. RPBE, without dispersion, has the same sign as r²SCAN+rVV10."}, {"quantity": "segregation energy to the fourth atomic layer", "definition": "As for the value before, at this site.", "eV": {"r²SCAN+rVV10": -0.1, "HSE06-D3(BJ)": -0.07, "rev-vdW-DF2": -0.1, "RPBE": -0.12, "ωB97M-V": -0.11}, "agreement": "The slab's 4 methods with dispersion agree on the sign, and span 0.04 eV. RPBE, without dispersion, has the same sign as r²SCAN+rVV10."}], "states": {"about": "All of these are r²SCAN+rVV10's, unless a key names another method. An atom's number is its place in the cell, and a bonded neighbour is any atom within about 1.3 times the sum of the covalent radii, which at a saddle can be a mere contact. A slab's gap and edges are those of the whole thin slab at its k-points, surface states and underside included, so they aren't the material's own. Those points omit Γ, so they can overstate even the slab's gap, and serve only to compare states. The dipole is the whole cell's, and is positive where its positive end is on top.", "each": [{"state": "Y in an adatom's place", "formula": "Ga₆₂YN₆₃H₁₈", "forms_relaxed_by_dft": 1, "bonded_neighbours_Å": {"Y143": "N5 2.18, N10 2.18, N8 2.18"}, "bader_charges_e": {"Y143": 1.97}, "gap_eV": {"r²SCAN+rVV10": 1.18, "HSE06-D3(BJ)": 1.79}, "band_edges_from_the_vacuum_eV": {"r²SCAN+rVV10": {"highest_filled": -3.85, "lowest_empty": -2.67}, "HSE06-D3(BJ)": {"highest_filled": -4.03, "lowest_empty": -2.25}}, "dipole_e_Å": 0.5, "positions_Å": "N5 1.87 3.24 19.37; N8 4.52 4.77 19.37; N10 1.87 6.29 19.37; Y143 2.75 4.77 20.65"}, {"state": "Y in the second atomic layer", "formula": "Ga₆₂YN₆₃H₁₈", "forms_relaxed_by_dft": 2, "bonded_neighbours_Å": {"Y15": "N1 2.21, N3 2.21, N5 2.21, N27 2.36"}, "bader_charges_e": {"Y15": 2.1}, "gap_eV": {"r²SCAN+rVV10": 1.25, "HSE06-D3(BJ)": 1.87}, "band_edges_from_the_vacuum_eV": {"r²SCAN+rVV10": {"highest_filled": -4.74, "lowest_empty": -3.49}, "HSE06-D3(BJ)": {"highest_filled": -4.89, "lowest_empty": -3.01}}, "dipole_e_Å": -0.01, "positions_Å": "N1 2.01 -0.30 19.51; N3 -1.26 1.59 19.51; N5 2.01 3.48 19.51; Y15 0.92 1.59 19.15; N27 0.92 1.59 16.80"}, {"state": "Y in the fourth atomic layer", "formula": "Ga₆₂YN₆₃H₁₈", "forms_relaxed_by_dft": 2, "bonded_neighbours_Å": {"Y41": "N31 2.17, N30 2.17, N53 2.21, N27 2.21"}, "bader_charges_e": {"Y41": 2.0}, "gap_eV": {"r²SCAN+rVV10": 1.21, "HSE06-D3(BJ)": 1.85}, "band_edges_from_the_vacuum_eV": {"r²SCAN+rVV10": {"highest_filled": -4.99, "lowest_empty": -3.78}, "HSE06-D3(BJ)": {"highest_filled": -5.15, "lowest_empty": -3.3}}, "dipole_e_Å": -0.16, "positions_Å": "N27 0.77 1.34 17.02; N30 3.89 3.17 16.71; N31 0.80 4.95 16.71; Y41 1.79 3.11 16.16; N53 1.83 3.18 13.95"}, {"state": "Y in the sixth atomic layer", "formula": "Ga₆₂YN₆₃H₁₈", "forms_relaxed_by_dft": 2, "bonded_neighbours_Å": {"Y66": "N52 2.17, N53 2.18, N56 2.18, N78 2.20"}, "bader_charges_e": {"Y66": 2.0}, "gap_eV": {"r²SCAN+rVV10": 1.2, "HSE06-D3(BJ)": 1.83}, "band_edges_from_the_vacuum_eV": {"r²SCAN+rVV10": {"highest_filled": -4.98, "lowest_empty": -3.78}, "HSE06-D3(BJ)": {"highest_filled": -5.12, "lowest_empty": -3.29}}, "dipole_e_Å": -0.16, "positions_Å": "N52 4.70 1.39 14.15; N53 1.56 3.16 14.22; N56 4.73 4.99 14.22; Y66 3.65 3.21 13.58; N78 3.67 3.18 11.38"}]}, "run_times": ["r²SCAN+rVV10 relaxation in our DFT code, with the learned potential PET-MAD choosing the steps, 7 runs (144 atoms): 87 to 327 s each on 16 vCPUs (AMD EPYC, Intel Xeon).", "r²SCAN+rVV10 single point in our DFT code, with a search for lower electronic states, 7 runs (144 atoms): 243 to 435 s each on 16 vCPUs (AMD EPYC, AMD EPYC 9755, Intel Xeon 6975P-C).", "rev-vdW-DF2 single point in our DFT code, with a search for lower electronic states, 4 runs (144 atoms): 122 to 370 s each on 16 vCPUs (AMD EPYC, Intel Xeon, Intel Xeon 6975P-C).", "RPBE single point in our DFT code, with a search for lower electronic states, 4 runs (144 atoms): 137 to 418 s each on 16 vCPUs (AMD EPYC, AMD EPYC 9755, Intel Xeon).", "HSE06-D3(BJ) single point in our DFT code, with a search for lower electronic states, 4 runs (144 atoms): 905 to 1,553 s each on 16 vCPUs (AMD EPYC, Intel Xeon, Intel Xeon 6975P-C).", "ωB97M-V single point in our DFT code, with a search for lower electronic states, 3 runs (144 atoms): 4,566 to 5,957 s each on 16 vCPUs (Intel Xeon, Intel Xeon 6975P-C)."]}